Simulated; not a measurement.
{"formula": "Hf2ZrPt4Sb4", "space_group": "I-42m", "property": "second-order optical susceptibility", "method": {"name": "r²SCAN perturbation theory to third order, for the electrons at low frequency with the ions held", "program": "The DFT code, with our own scripts for the figures over directions", "known_error": "In our tests on CdTe, ZnGeP₂, GaAs and ZnO, whose gaps in r²SCAN are under 1.5 eV, the largest entries were 1.2, 1.2, 1.35 and 3.2 times those measured with infrared light (ZnO's by Zu et al., arXiv:2304.14532), and a smaller entry was far rougher."}, "notes": ["The response has local fields but no excitons, and keeps r²SCAN's own gap, which is about 1.3 eV on its k-mesh, though a mesh can miss the band edges.", "d is half of χ⁽²⁾, in Voigt's notation with x, y and z along a, b and c. Symmetry, and Kleinman's at low frequency, gives the entries that aren't listed, and all change sign in the inverted crystal.", "A powder's d is Kurtz and Perry's root mean square over orientations, which ignores phase matching. The largest d is a size, without its sign.", "A direction in square brackets is a lattice vector's.", "The values leave out spin–orbit coupling.", "The remaining notes are on the crystal's structure and ground state.", "The gap in r²SCAN is typically 20 to 30% too narrow, by our tests.", "With spin–orbit coupling a gap in r²SCAN is usually too narrow, so it needn't be nearer the real one than the gap without."], "structure": {"cell": {"a": 6.371, "c": 12.482}, "sites": [["Hf", "4d", 0, 0.5, 0.25], ["Zr", "2a", 0, 0, 0], ["Pt", "8i", 0.2358, 0.2358, 0.1321], ["Sb", "4c", 0, 0.5, 0], ["Sb", "4e", 0, 0, 0.2662]], "relaxed_in": "r²SCAN", "starting_structure": "a calculated one from the Open Quantum Materials Database"}, "values": {"powder_d_pm_per_V": 141, "largest_d_with_pump_and_harmonic_polarised_alike_pm_per_V": 192, "light_polarised_for_that_d": "along [221]", "d_pm_per_V": {"d14": -166}, "refractive_indices_for_light_polarised": {"across c": 3.973, "along c": 3.904}, "miller_ratio_pm_per_V": 0.045}, "ground_state": {"method": "r²SCAN", "program": "dft", "energy_above_hull_meV_per_atom": 0, "magnetic_order": "none"}, "notes_on_the_results": {"notes": ["Miller's ratio is the powder's d over the cube of the mean linear susceptibility. The run bounds its own numerical error at 0.40 pm/V in an entry of d."]}, "run_times": {"this_property": ["r²SCAN DFPT Raman tensors and χ⁽²⁾ with their ground state (11 atoms, 4×4×4 k-mesh, 7×7×7 k-mesh for the density and further k-points of its own for the field's response): 1.7 min on 16 vCPUs (AMD EPYC)."]}}